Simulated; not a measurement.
{"film": "CuAl", "face": "η₂-CuAl(001)", "precursor": "Cu(P(CH3)3)(acac)", "co_reactants": ["Al(CH3)2Cl", "H2"], "abbreviations": {"Hacac": "acetylacetone (enol), C5H8O2", "acac": "acetylacetonate, C5H7O2"}, "about": "A calculated cycle of thermal atomic layer deposition (ALD), in growth on one face of the film itself, so it says nothing of nucleation on another material. Its values are calculated, and use a measurement only where they say so. The precursor and the process may never have been tried, and volatility wasn't calculated. * marks an adsorbed species, (g) a gas and (s) a solid. Formulas show which atoms are joined, and no multiple bonds.", "caveat": "In rev-vdW-DF2's tests of this slab with Cl, CO and an adatom, a finer k-mesh than the energies' moved an energy of adsorption by up to 0.02 eV (1.6%), a wider cell (where the site was the same) by 0.01 eV (1.1%), and more held layers by 0.05 eV (3.6%), where the percentages are of those energies' mean size. The film is taken to be this form of the crystal, though it may grow in another, or be amorphous.", "series": ["Thermal ALD on η₂-CuAl(001) with Al(CH3)2Cl and then H2, in which the metal's precursor changes", "Thermal ALD on η₂-CuAl(001) from Cu(P(CH3)3)(acac), in which the co-reactant changes", "Thermal ALD from Cu(P(CH3)3)(acac) and Al(CH3)2Cl and then H2, in which the film or its face changes"], "conditions": "Cu(P(CH3)3)(acac) at 10 Pa for 2 s, then Al(CH3)2Cl at 100 Pa for 10 s, then H2 at 100 Pa for 10 s, each followed by 5 s in vacuum. Single Al(CH3)2Cl units are in equilibrium with larger molecules, which are taken to land as such units with no barrier.", "method": {"slab": "The slab was cut from the crystal at rev-vdW-DF2's lattice (a = 12.064, b = 4.085, c = 6.914 Å), and is 11.3 Å thick, with its lowest 70% of atoms held and Al and Cu outermost. That cell is monoclinic, with β = 124.9°. In rev-vdW-DF2 it had the lowest surface energy of 43 endings of 6 low-index faces that aren't polar, each in its smallest cell, at chemical potentials midway between those of the film's equilibria with its two neighbouring solids.", "dft": "Plane-wave PAW DFT in our DFT code. Each adsorbed fragment and each step was calculated alone on a slab about 11 to 14 Å wide. Learned potentials proposed poses and paths, and rev-vdW-DF2 gave the structures and the adsorbates' harmonic vibrations. r²SCAN+rVV10, optB88-vdW and RPBE are single points on those. optB88-vdW is close kin to rev-vdW-DF2, so their agreement shows little. RPBE has no dispersion, and can leave a molecule unbound on those structures, which acts as a false barrier to its landing, so its kinetics means little for bulky precursors.", "network": "The steps were listed by rule: the loss of each ligand, the scissions of small fragments, chosen transfers of H and of ligands, and the ways to volatile products. A step outside that list may be faster. A metal complex or silane that any of our cycles doses is taken only in the pose in which it lands, even where a step makes it on the face. Some have a form that is lower by 0.2 to about 2 eV, so such a step can be far too slow. A larger ligand breaks down only by the one or two routes that a rough search with the learned potential PET-MAD found easiest, and takes H in one order. That choice matters: for one Ru precursor, adding other cycles' carbon fragments cut the growth 7 to 600 times, and the precursor's own deposition thousands of times. The co-reactant by itself runs on all this cycle's steps, which depend on the precursor's ligands, so its own deposit, and whether growth counts as self-limited, can differ greatly between cycles on one face.", "rates": "Harmonic transition-state theory, on the adsorbates' own modes less a saddle's lowest, with those under 50 cm⁻¹ raised to that, and ideal gases with their full entropy. There's no tunnelling, and equivalent paths count once. Diffusion and a molecule's landing in its adsorbed state are assumed to have no barrier. An atom joins or leaves a solid, with no barrier, as a bare adatom. On a flat face a lone one usually lies well above the solid, so the last ligand may leave more easily at a real step or island. A metal atom can also do so with one of the face's O, as at a kink, and in a further run with one halogen. Either can give etching, which may or may not be real. Where DFT's layers of a compound film's own elements, or of Al or Zn, gather into islands, atoms also pass straight between those and the solids, which can speed etching as well as growth, though a step's values are a lone adatom's. Other atoms first have to leave theirs.", "simulation": "Our own mean-field rate equations, with 15 sites a nm² and nothing fitted to measurements, ran from the clean face for up to 100 cycles. Residues can go on building up for thousands, so even a growth that isn't marked as still changing may later fall, or stop. By-products never return, one with a metal, Si or B but no C or H leaves no faster than its vapour pressure in that functional allows (where it isn't also a reactant, and the calculated solids and 100 Pa of O2 can make it up; RPBE's is often many powers of ten above the others', and can give false etching), and the face keeps its structure. In a cycle, residues stay on top and block the face, and a solid that their chemical potentials favour is only noted. The precursor was also run by itself, on the steps that all its cycles on this face share, and once more with its metal's carbides, nitrides, oxides and phosphides free to grow and one atomic layer of the film within reach. Any carbon of its own can also become graphite, with no barrier, in a third such run, and in no other. In those three its own O, and its N except on a nitride, are crowded as its other fragments are. No other solid has a surface of its own, so the model can miss the growth of an oxide that ends a real window. The cycles ended sooner only where they repeated exactly, or were very slow to integrate. Any others are marked as still changing if their deposit varied by over 5% plus 0.005 atoms a nm² in the last 30, unless they swing. A swing's mean can depend on the time steps. The metal and each calculated compound of the film's two elements can grow, with no barrier to nucleation or to mixing, though a bare metal atom reaches a compound only through its pure solid, and one atomic layer of the earlier film can react in each cycle, or in the whole of a reactant's run by itself. Many windows rest on that depth. Bare foreign adatoms that are under 1e-20 a site name no solid, unless the face also holds islands of them, or bare carbon chains.", "crowding": "A fragment's binding weakens as in DFT's layers of it, or of one with the same two or more atoms other than H, and steeply beyond the densest, which a small cell can make too sharp for a large ligand. Any other, and NH3, is raised by the layer's spreading pressure times its van der Waals footprint, and if it's volatile by at most its binding. Any attraction in DFT's layers is left out, unless single atoms gather into islands. A gas with a calculated vapour pressure counts as volatile above 1e-4 Pa, a sharp switch that can itself start or stop the growth. Only this cycle's own layers lend their curves, so another cycle on this face may crowd the same fragment differently. A molecule that may lie on top of the layer takes almost no room, so one that evaporates slowly can pile up past a layer. A metal complex's saddle is raised as its reactants are, and any other by the mean of its two sides. There are no hydrogen bonds between unlike species, so NH3 and H2O are hindered too much. In 5678 of our rev-vdW-DF2 calculations of a fragment or a saddle in a layer of another, made after this rule was chosen, the mean rise was 0.52 eV, and 0.80 eV by this rule, whose mean error was 0.50 eV (77% of the rises' mean size). 40% of those layers were of O, CO, Cl or F, and 75% on pure metals. A full layer can jam, since a step's products need their whole size in it, which can give a false lack of growth. Growth can be very sensitive to those sizes: making one residue 7% smaller cut one cycle's a hundredfold, and giving fragments that differ only in H their own sizes, in place of one, moved some onsets by over 200 K, in several functionals alike. The model also assumes that H crowds only H, that bare metal atoms crowd only each other, that a co-reactant's own O, N, halogen, Si, B, Al or Zn species crowd only each other (but for O beside a halide or oxide precursor), and that all the rest crowd each other. In DFT's layers those groups do crowd each other. The assumption stands in for a real layer's defects and for reactions on top of it, so the groups' amounts can add up to more than a real face holds. One further run has a single group. Where a layer was calculated in two cells, and its lone fragment binds more strongly in the wider one than in the narrower, that gain is left out, as is any smaller repulsion."}, "checks_against_measurements": ["This model missed our pass mark against published processes (70% of each outcome right, and temperatures within 50 K, better than guessing their median and 75% in order). So did an earlier version, whose cases guided its changes. It ran at its own doses, on flat faces, and is fitted to no case, but wasn't built blind to any. Growth counted, self-limited or not, at any temperature that the paper tried, unless one foreign solid stayed favoured. The figures are rev-vdW-DF2's. Its new cases are too few for a pass. Of 6 processes that grew the metal, it grew it in 3, but all of those are just old cases with one more dose. In 6 that grew an oxide or a nitride, it grew no metal, but nothing else either. For 7 precursors, its temperatures of decomposition were a mean 219 K from the published ones (42% of the absolute temperature; +162 K with its sign), or 120 K (23%; +40 K) if their carbon can become graphite, against 85 K for guessing their median. Many of the published ones are only upper bounds, and one is disputed. On the old cases, which are no test of the changes, it grew the metal in 19 of the 24 that did (RPBE in 4, and rev-vdW-DF2 in 2 if every adsorbate crowds every other), and wrongly in 3 of the 11 that didn't. It was off by 78 K (16%; +58 K) in 18 lowest reported temperatures of growth, against 47 K for guessing, and by 267 K (50%; +255 K) in 8 of decomposition, or 126 K (24%; +37 K) with graphite, against 86 K. Temperatures outside 50 to 650 °C count as those ends, and without graphite 9 of the 15 precursors didn't decompose below 650 °C. Most of the processes that grew the metal burn the ligands of Ru, Rh or Ir, and none confirms the model's growth from a chloride, or of a silicide or an aluminide.", "The model also missed our pass mark on published processes for Co, Cu, Ni, Pt, W and four nitrides, with no silicide or aluminide among them. They were listed beforehand, but the model was then changed after runs on closely related cycles, and a few weren't calculated. In rev-vdW-DF2 it grew the metal in 13 of 15 that did (7 if every adsorbate crowds every other, and 4 in RPBE), though two of those were only a Cu precursor's own decomposition. The count stayed at 13 until more of nitrogen's steps were added, which made it 14, but that came after these results had been seen, so the gain is no test. It grew the metal in just 2 of 12 more that had been set aside as poorer tests. It grew a conducting nitride in 2 of 10 that did, and only from 450 °C. Of 28 that gave an oxide, another nitride or nothing, it wrongly grew the conductor in 11 (4 with that crowding), and nothing in 14. With O₂ or O₃ as the only co-reactant, all 12 processes of Co, Cu, Ni and W really gave oxides, but it gave the metal in 7. It was off by a mean 122 K (23% of the absolute temperature; +89 K with its sign) in 11 lowest reported temperatures of growth, most of all on the nitrides, against 79 K for guessing their median. In 11 temperatures of decomposition, many only bounds and none on Cu or Ni, it was off by 264 K (51%; +264 K), or 135 K (26%; +84 K) with graphite, against 66 K. Those figures count as 650 °C the 2 that didn't grow below that, and the 7 that didn't decompose (1 with graphite).", "Against the tabulated enthalpies of 26 whole reactions of 12 precursors (halides, carbonyls and RuO₄), for each molecule of precursor, the mean absolute error was 1.57 eV (47% of the mean size) in rev-vdW-DF2, 1.59 (47%) in r²SCAN+rVV10, 1.94 (57%) in optB88-vdW and 1.76 (52%) in RPBE. Every one was too far uphill in every method, so the methods' spread doesn't show this error. VASP repeated three of them in all but RPBE, and was a further 0.05 to 0.36 eV uphill (2% to 13% of the error). In rev-vdW-DF2, 93 differences between them of over 0.3 eV (5.1 on average) were 15% off, and 95% had the right sign. So rev-vdW-DF2 missed our pass mark (0.5 eV and 15%). For 3 that burn two precursors' ligands, the mean absolute error was 5.53 eV (8.9% of the mean size) in rev-vdW-DF2, 4.46 (7.1%) in r²SCAN+rVV10, 5.67 (9.1%) in optB88-vdW and 4.88 (7.8%) in RPBE. So rev-vdW-DF2 missed our pass mark (the same).", "Against 15 barriers of small molecules on Ru, Rh, Ir and NiAl, derived from measurements (three are those of functionals that match molecular beams, one of them RPBE), the mean absolute error was 0.41 eV (46% of the mean size) in rev-vdW-DF2, 0.50 (55%) in r²SCAN+rVV10, 0.35 (39%) in optB88-vdW and 0.16 (18%) in RPBE. On average rev-vdW-DF2 put the 7 from the gas 0.56 eV (77%) too low, the 5 splittings on the surface 0.29 eV (31%) too low and the 3 recombinations 0.28 eV (22%) too high. In rev-vdW-DF2, 29 differences between them of over 0.2 eV (0.87 on average) were 58% off, and 86% had the right sign. So rev-vdW-DF2 missed our pass mark (0.2 eV and 25%, with differences under 50% off and 85% right in sign). RPBE met it. Trends between faces are barely tested. No measured case had a halogen, a precursor or a large ligand, or was on Mo or a silicide.", "Against 9 binding energies of H, O and small molecules on Ru, Rh and Ir, derived from measurements, the mean absolute error was 0.33 eV (29% of the mean size) in rev-vdW-DF2, 0.49 (43%) in r²SCAN+rVV10, 0.33 (29%) in optB88-vdW and 0.29 (25%) in RPBE. In rev-vdW-DF2, all of them were too strong. RPBE's error is mostly that of NH₃ and two alkanes, which it binds too weakly or not at all. In rev-vdW-DF2, 7 differences between them of over 0.2 eV (0.61 on average) were 25% off, and 100% had the right sign. So rev-vdW-DF2 missed our pass mark (0.2 eV and 25%, with differences under 50% off and 85% right in sign). Trends between faces are barely tested. No measured case had a halogen, a precursor or a large ligand, or was on Mo or a compound."], "this_network": {"fragments": 104, "steps": {"with a saddle": 143, "with no saddle on their lowest proposed path": 2, "with an estimated top": 2, "dropped, since a fragment of theirs falls apart by itself": 1}, "layers": 18}, "how_steps_are_given": "Each functional's list is the reaction energy and the barrier (electronic, in eV), and log10 of the rate constant per second at 200, 300 and 400 °C. All are for the bare face, and count from reactants that lie apart, so crowding changes them. A rate is the constant times each reactant's coverage, and a landing's is for one site at its dose's pressure. The bonds and the prefactor are rev-vdW-DF2's, and the prefactor goes with the electronic barrier at 300 °C. The lists of fastest steps rank only scissions, chosen transfers and desorption, and not additions or most other reverse steps, which may be faster.", "cycle": {"simulation": "rev-vdW-DF2's at 400 °C", "outcome": "self-limited growth, off the film's composition, with solid Al2O3 favoured", "its last cycle's balance for each Cu atom, to two figures, without traces but with side reactions, which an endless supply of gas can make huge": "Cu(P(CH3)3)(acac)(g) + 300 [Al(CH3)2Cl]2(g) + 1e+06 Al(CH3)2Cl(g) → 0.11 Cu9Al4(s) + 0.1 Al(acac)(CH3)2(g) + 0.88 Al(acac)Cl2(g) + 520000 Al(CH3)3(g) + 0.065 AlH(CH3)2(g) + 520000 Al(CH3)Cl2(g) + 52 AlCl3(g) + 120 AlCl(g) + P(CH3)3(g) + 240 CH3(g) + 0.082 HCl(g)", "route": "One closed route along that cycle's net flows, for one unit of Cu9Al4. Others run beside it, so its net reaction needn't be the balance. On balance this route takes up no H2.", "net": {"reaction": "9 Cu(P(CH3)3)(acac)(g) + 9 [Al(CH3)2Cl]2(g) → Cu9Al4(s) + 9 Al(acac)Cl2(g) + 5 Al(CH3)3(g) + 9 P(CH3)3(g) + 21 CH3(g)", "electronic energy, and free energy at 200, 300 and 400 °C with each gas at 1 bar, in eV": {"rev-vdW-DF2": [26.83, 7.02, 3.47, -0.02], "r²SCAN+rVV10": [22.55, 2.74, -0.81, -4.3], "optB88-vdW": [27.05, 7.24, 3.68, 0.19], "RPBE": [24.16, 4.35, 0.8, -2.7]}, "agreement": "The functionals disagree on the sign at 300 °C, where they differ by up to 4.49 eV, or 205% of its mean size.", "by_other_methods": {"about": "Enthalpy at 298 K, partly from measurement. The gases and the solid's free atoms are in each method, in Gaussians, with rev-vdW-DF2's vibrations. The atoms condense by their elements' measured enthalpies of sublimation (CRC Handbook, 2000), and a compound forms from its elements in rev-vdW-DF2. It has no spin–orbit coupling, whose lowering of a heavy atom would put deposition further downhill. No rate or simulation uses it. Against the tabulated enthalpies of 12 reductions of gaseous halides and oxides by H₂, the mean absolute error was 0.46 eV (20% of the mean size) in ωB97M-V, 0.55 (23%) in ωB97M(2) and 0.35 (15%) in CCSD(T). So ωB97M-V missed our pass mark (0.5 eV and 15%). On the 26 reactions by which the slabs' methods were checked, the mean absolute error was 0.72 eV (21% of the mean size) in ωB97M-V, 0.85 (25%) in ωB97M(2) and 0.32 (9.4%) in CCSD(T). On the 3 that burn ligands, the mean absolute error was 1.68 eV (2.7% of the mean size) in ωB97M-V, 1.68 (2.7%) in ωB97M(2) and 0.32 (2.1%) in CCSD(T) (on the 1 that gave a value). No scored case had Rh or Ir.", "enthalpy_at_25_°C_eV": {"CCSD(T)": 26.59, "ωB97M-V": 25.71, "ωB97M(2)": 28.89}}}, "doses": [{"dose": "Cu(P(CH3)3)(acac)", "sum": "9/4 Cu9Al4(s) + 9 Cu(P(CH3)3)(acac)(g) + 18 Cl* → 9 Al(acac)Cl2(g) + 117/4 Cu* + 9 P(CH3)3(g)", "steps": [{"step": "Cu(P(CH3)3)(acac)(g) → Cu(P(CH3)3)(acac)*", "times": "9", "rev-vdW-DF2": [-3.27, 0.0, 3.7, 3.7, 3.6], "r²SCAN+rVV10": [-3.6, 0.0, 3.7, 3.7, 3.6], "optB88-vdW": [-3.49, 0.0, 3.7, 3.7, 3.6], "RPBE": [-1.33, 0.0, 3.7, 3.7, 3.6]}, {"step": "Cu(P(CH3)3)(acac)* → Cu(P(CH3)3)* + acac*", "times": "9", "rev-vdW-DF2": [-0.61, 0.29, 9.2, 9.8, 10.2], "r²SCAN+rVV10": [-0.53, 0.43, 7.8, 8.6, 9.2], "optB88-vdW": [-0.61, 0.24, 9.7, 10.2, 10.6], "RPBE": [-0.96, 0.07, 11.5, 11.7, 11.8], "bonds_at_the_saddle": "Cu–O 3.00 Å", "log10_prefactor": 12.3}, {"step": "Cu(P(CH3)3)* → Cu* + P(CH3)3*", "times": "9", "rev-vdW-DF2": [0.34, 0.83, 3.8, 5.4, 6.4], "r²SCAN+rVV10": [0.5, 0.99, 2.1, 4.0, 5.2], "optB88-vdW": [0.28, 0.77, 4.4, 5.8, 6.8], "RPBE": [0.43, 0.99, 2.1, 3.9, 5.2], "bonds_at_the_saddle": "Cu–P 3.75 Å", "log10_prefactor": 12.6}, {"step": "P(CH3)3* → P(CH3)3(g)", "times": "9", "rev-vdW-DF2": [1.37, 1.37, 2.6, 5.0, 6.5], "r²SCAN+rVV10": [1.52, 1.52, 1.0, 3.6, 5.4], "optB88-vdW": [1.42, 1.42, 2.0, 4.5, 6.1], "RPBE": [0.62, 0.62, 10.6, 11.5, 12.1], "log10_prefactor": 17.0}, {"step": "1/4 Cu9Al4(s) → 9/4 Cu(s) + Al*", "times": "9", "reaction_energy_eV": {"rev-vdW-DF2": 0.84, "r²SCAN+rVV10": 1.13, "optB88-vdW": 0.69, "RPBE": 0.91}}, {"step": "Al* + acac* → Al(acac)*", "times": "9", "note": "Its top is the highest of several saddles.", "rev-vdW-DF2": [-0.51, 0.72, 4.9, 6.2, 7.2], "r²SCAN+rVV10": [-0.54, 0.8, 4.0, 5.5, 6.5], "optB88-vdW": [-0.51, 0.75, 4.5, 5.9, 6.9], "RPBE": [0.03, 0.57, 6.5, 7.5, 8.3], "bonds_at_the_saddle": "Al–O 1.79 Å", "log10_prefactor": 12.5}, {"step": "Al(acac)* + Cl* → Al(acac)Cl*", "times": "9", "rev-vdW-DF2": [0.09, 11.1, 11.3, 11.4], "r²SCAN+rVV10": [-0.77, 0.12, 10.8, 11.0, 11.2], "optB88-vdW": [-0.53, 0.09, 11.1, 11.3, 11.4], "RPBE": [-0.64, 0.22, 9.7, 10.1, 10.4], "bonds_at_the_saddle": "Al–Cl 3.36 Å", "log10_prefactor": 12.0}, {"step": "Al(acac)Cl* + Cl* → Al(acac)Cl2*", "times": "9", "rev-vdW-DF2": [0.25, 0.28, 8.9, 9.4, 9.8], "r²SCAN+rVV10": [0.25, 0.33, 8.4, 9.0, 9.4], "optB88-vdW": [0.27, 0.29, 8.9, 9.4, 9.8], "RPBE": [0.47, 0.48, 6.8, 7.7, 8.3], "bonds_at_the_saddle": "Al–Cl 3.30 Å", "log10_prefactor": 11.9}, {"step": "Al(acac)Cl2* → Al(acac)Cl2(g)", "times": "9", "rev-vdW-DF2": [2.38, 2.38, -5.5, -1.1, 1.9], "r²SCAN+rVV10": [2.48, 2.48, -6.6, -2.0, 1.1], "optB88-vdW": [2.6, 2.6, -7.9, -3.1, 0.2], "RPBE": [0.49, 0.49, 13.0, 13.1, 13.1], "log10_prefactor": 19.8}, {"step": "Cu(s) → Cu*", "times": "81/4", "reaction_energy_eV": {"rev-vdW-DF2": 0.56, "r²SCAN+rVV10": 0.84, "optB88-vdW": 0.5, "RPBE": 0.47}}]}, {"dose": "Al(CH3)2Cl", "sum": "9 [Al(CH3)2Cl]2(g) + 117/4 Cu* → 13/4 Cu9Al4(s) + 5 Al(CH3)3(g) + 21 CH3(g) + 18 Cl*", "steps": [{"step": "[Al(CH3)2Cl]2(g) → 2 Al(CH3)2Cl*", "times": "9", "rev-vdW-DF2": [-1.94, 0.0, 4.4, 2.6, 1.0], "r²SCAN+rVV10": [-2.22, 0.0, 4.7, 3.8, 2.2], "optB88-vdW": [-1.97, 0.0, 4.5, 3.0, 1.4], "RPBE": [-0.6, 0.0, 1.1, -0.8, -2.5]}, {"step": "Al(CH3)2Cl* → Al(CH3)2* + Cl*", "times": "18", "rev-vdW-DF2": [0.17, 0.46, 8.4, 9.2, 9.8], "r²SCAN+rVV10": [0.27, 7.5, 8.5, 9.2], "optB88-vdW": [0.15, 0.44, 8.6, 9.4, 10.0], "RPBE": [0.18, 0.47, 8.3, 9.2, 9.8], "bonds_at_the_saddle": "Al–Cl 3.79 Å", "log10_prefactor": 13.3}, {"step": "Al(CH3)2* → Al(CH3)* + CH3*", "times": "13", "rev-vdW-DF2": [-0.18, 0.36, 9.6, 10.2, 10.7], "r²SCAN+rVV10": [0.06, 0.47, 8.4, 9.3, 9.9], "optB88-vdW": [-0.29, 0.32, 10.1, 10.7, 11.1], "RPBE": [-0.4, 0.3, 10.3, 10.8, 11.3], "bonds_at_the_saddle": "Al–C 3.56 Å", "log10_prefactor": 13.5}, {"step": "Al(CH3)* → Al* + CH3*", "times": "13", "rev-vdW-DF2": [-0.15, 0.39, 7.7, 8.5, 9.0], "r²SCAN+rVV10": [-0.12, 0.43, 7.3, 8.1, 8.7], "optB88-vdW": [-0.17, 0.39, 7.8, 8.5, 9.0], "RPBE": [0.01, 0.63, 5.2, 6.3, 7.1], "bonds_at_the_saddle": "Al–C 3.16 Å", "log10_prefactor": 11.9}, {"step": "Al(CH3)2* + CH3* → Al(CH3)3*", "times": "5", "rev-vdW-DF2": [0.28, 0.33, 8.5, 9.1, 9.6], "r²SCAN+rVV10": [0.12, 0.24, 9.6, 10.0, 10.3], "optB88-vdW": [0.32, 0.35, 8.4, 9.0, 9.5], "RPBE": [0.28, 0.32, 8.7, 9.3, 9.7], "bonds_at_the_saddle": "Al–C 2.78 Å", "log10_prefactor": 12.1}, {"step": "Al(CH3)3* → Al(CH3)3(g)", "times": "5", "rev-vdW-DF2": [1.25, 1.25, 5.7, 7.9, 9.4], "r²SCAN+rVV10": [1.51, 1.51, 2.9, 5.6, 7.4], "optB88-vdW": [1.26, 1.26, 5.6, 7.8, 9.3], "RPBE": [0.37, 0.37, 13.0, 13.1, 13.1], "log10_prefactor": 18.9}, {"step": "CH3* → CH3(g)", "times": "21", "rev-vdW-DF2": [2.46, 2.46, -9.4, -5.0, -2.0], "r²SCAN+rVV10": [2.31, 2.31, -7.8, -3.7, -0.9], "optB88-vdW": [2.5, 2.5, -9.7, -5.3, -2.2], "RPBE": [2.09, 2.09, -5.4, -1.8, 0.8], "log10_prefactor": 16.6}, {"step": "Cu* → Cu(s)", "times": "117/4", "reaction_energy_eV": {"rev-vdW-DF2": -0.56, "r²SCAN+rVV10": -0.84, "optB88-vdW": -0.5, "RPBE": -0.47}}, {"step": "9/4 Cu(s) + Al* → 1/4 Cu9Al4(s)", "times": "13", "reaction_energy_eV": {"rev-vdW-DF2": -0.84, "r²SCAN+rVV10": -1.13, "optB88-vdW": -0.69, "RPBE": -0.91}}]}]}, "competing_reactions": {"fastest_steps_of_each_reactant_and_ligand": {"Cu(P(CH3)3)(acac)*": [{"step": "Cu(P(CH3)3)(acac)* → Cu(P(CH3)3)* + acac*", "values": "as above"}, {"step": "Cu(P(CH3)3)(acac)* → Cu(CH3C(O)CHC(CH2)O)(P(CH3)3)* + H*", "rev-vdW-DF2": [-0.7, 0.63, 6.4, 7.3, 8.0], "r²SCAN+rVV10": [-0.66, 0.73, 5.3, 6.4, 7.2], "optB88-vdW": [-0.79, 0.57, 7.0, 7.8, 8.4], "RPBE": [-0.48, 0.76, 5.0, 6.2, 7.0], "bonds_at_the_saddle": "C–H 1.60 Å", "log10_prefactor": 12.8}, {"step": "Cu(P(CH3)3)(acac)* → Cu(acac)* + P(CH3)3*", "rev-vdW-DF2": [-0.35, 0.76, 4.5, 5.9, 6.9], "r²SCAN+rVV10": [-0.25, 0.8, 4.2, 5.6, 6.6], "optB88-vdW": [-0.4, 0.76, 4.6, 6.0, 6.9], "RPBE": [-0.18, 0.85, 3.6, 5.2, 6.2], "bonds_at_the_saddle": "Cu–P 3.60 Å", "log10_prefactor": 12.6}, {"step": "Cu(P(CH3)3)(acac)* → Cu(P(CH3)3)(acac)(g)", "rev-vdW-DF2": [3.27, 3.27, -15.6, -9.6, -5.5], "r²SCAN+rVV10": [3.6, 3.6, -19.1, -12.6, -8.0], "optB88-vdW": [3.49, 3.49, -17.9, -11.5, -7.1], "RPBE": [1.33, 1.33, 5.1, 7.4, 9.1], "log10_prefactor": 19.1}], "Al(CH3)2Cl*": [{"step": "Al(CH3)2Cl* → Al(CH3)2* + Cl*", "values": "as above"}, {"step": "Al(CH3)2Cl* → Al(CH3)Cl* + CH3*", "rev-vdW-DF2": [-0.12, 7.1, 8.1, 8.8], "r²SCAN+rVV10": [0.09, 0.65, 6.0, 7.2, 8.0], "optB88-vdW": [-0.2, 0.54, 7.2, 8.2, 8.9], "RPBE": [-0.18, 0.59, 6.7, 7.7, 8.5], "bonds_at_the_saddle": "Al–C 2.60 Å", "log10_prefactor": 12.9}, {"step": "Al(CH3)2Cl* → Al(CH3)2Cl(g)", "rev-vdW-DF2": [1.61, 1.61, 1.6, 4.4, 6.4], "r²SCAN+rVV10": [1.83, 1.83, -0.8, 2.5, 4.7], "optB88-vdW": [1.65, 1.65, 1.2, 4.1, 6.1], "RPBE": [0.77, 0.77, 10.6, 11.8, 12.7], "log10_prefactor": 18.6}], "H2*": [{"step": "H2* → H2(g)", "rev-vdW-DF2": [0.05, 0.05, 12.0, 12.0, 11.9], "r²SCAN+rVV10": [0.05, 0.05, 12.1, 12.0, 11.9], "optB88-vdW": [0.06, 0.06, 11.9, 11.9, 11.8], "RPBE": [-0.01, 0.0, 12.7, 12.5, 12.4], "log10_prefactor": 12.4}, {"step": "H2* → 2 H*", "rev-vdW-DF2": [-0.36, 0.49, 6.2, 6.9, 7.3], "r²SCAN+rVV10": [-0.34, 0.64, 4.6, 5.6, 6.2], "optB88-vdW": [-0.46, 0.47, 6.5, 7.1, 7.5], "RPBE": [-0.26, 0.63, 4.7, 5.7, 6.3], "bonds_at_the_saddle": "H–H 0.97 Å", "log10_prefactor": 11.2}], "acac*": [{"step": "acac* → CH3CCHC(CH3)O* + O*", "rev-vdW-DF2": [0.29, 8.9, 9.3, 9.7], "r²SCAN+rVV10": [-0.32, 0.53, 6.4, 7.3, 7.9], "optB88-vdW": [-0.67, 0.15, 10.4, 10.6, 10.7], "RPBE": [-0.16, 0.64, 5.2, 6.2, 7.0], "bonds_at_the_saddle": "C–O 1.98 Å", "log10_prefactor": 11.9}, {"step": "acac* → CH3C(CH)O* + CH3CO*", "rev-vdW-DF2": [0.01, 0.48, 7.0, 7.8, 8.3], "r²SCAN+rVV10": [0.18, 0.67, 5.0, 6.1, 6.9], "optB88-vdW": [-0.09, 0.38, 8.1, 8.6, 9.1], "RPBE": [0.03, 0.72, 4.4, 5.7, 6.5], "bonds_at_the_saddle": "C–C 2.10 Å", "log10_prefactor": 12.0}, {"step": "acac* → CH3C(O)CHC(CH2)O* + H*", "rev-vdW-DF2": [-0.42, 0.75, 5.1, 6.1, 6.9], "r²SCAN+rVV10": [-0.36, 0.93, 3.2, 4.6, 5.6], "optB88-vdW": [-0.51, 0.71, 5.5, 6.5, 7.2], "RPBE": [-0.21, 1.14, 0.9, 2.7, 4.0], "bonds_at_the_saddle": "C–H 1.64 Å", "log10_prefactor": 12.8}], "P(CH3)3*": [{"step": "P(CH3)3* → P(CH3)3(g)", "values": "as above"}, {"step": "P(CH3)3* → P(CH3)2* + CH3*", "rev-vdW-DF2": [-0.59, 1.73, -4.1, -1.0, 1.2], "r²SCAN+rVV10": [-0.48, 1.98, -6.8, -3.2, -0.7], "optB88-vdW": [-0.68, 1.69, -3.8, -0.7, 1.4], "RPBE": [-0.58, 1.86, -5.6, -2.2, 0.2], "bonds_at_the_saddle": "C–P 2.41 Å", "log10_prefactor": 14.2}], "CH3*": [{"step": "CH3* → CH2* + H*", "rev-vdW-DF2": [0.47, 1.75, -4.9, -2.0, 0.1], "r²SCAN+rVV10": [0.65, 1.89, -6.4, -3.1, -0.9], "optB88-vdW": [0.37, 1.79, -5.3, -2.3, -0.1], "RPBE": [0.61, 1.88, -6.2, -3.0, -0.8], "bonds_at_the_saddle": "C–H 1.62 Å", "log10_prefactor": 13.5}, {"step": "CH3* → CH3(g)", "values": "as above"}]}, "the_precursor_alone": {"about": "One dose and purge of the precursor on the clean face at 400 °C, in rev-vdW-DF2's simulation.", "gases_given_off_less_taken_up_per_nm2": {"Cu(P(CH3)3)(acac)(g)": -7.1, "P(CH3)3(g)": 7.1, "H2(g)": 3.1, "CH2CHCHCCH2(g)": 2.5, "CH3CHO(g)": 1.6, "CH3C(O)CHCCH2(g)": 0.53, "CH3CCH(g)": 0.48}, "left_on_each_nm2": {"O*": 8.2, "Cu*": 1.9, "Al(acac)*": 1.9, "CHCC*": 1.2}, "one_of_its_routes": "13/5 CuAl(s) + Cu(P(CH3)3)(acac)(g) → 2/5 Cu9Al4(s) + Al(acac)* + P(CH3)3(g)", "steps": [{"step": "Cu(P(CH3)3)(acac)(g) → Cu(P(CH3)3)(acac)*", "values": "as above"}, {"step": "Cu(P(CH3)3)(acac)* → Cu(P(CH3)3)* + acac*", "values": "as above"}, {"step": "Cu(P(CH3)3)* → Cu* + P(CH3)3*", "values": "as above"}, {"step": "P(CH3)3* → P(CH3)3(g)", "values": "as above"}, {"step": "Cu* → Cu(s)", "values": "as above"}, {"step": "9/5 CuAl(s) → 1/5 Cu9Al4(s) + Al*", "times": "13/9", "reaction_energy_eV": {"rev-vdW-DF2": 0.4, "r²SCAN+rVV10": 0.63, "optB88-vdW": 0.31, "RPBE": 0.45}}, {"step": "Al* + acac* → Al(acac)*", "values": "as above"}, {"step": "9/4 Cu(s) + Al* → 1/4 Cu9Al4(s)", "times": "4/9", "values": "as above"}]}, "by_thermodynamics": {"about": "Each reactant's most favourable overall reaction by itself or with the film, whatever its rate, among the calculated solids and this network's gases, by rev-vdW-DF2's free energy at 300 °C.", "Cu(P(CH3)3)(acac)": {"reaction": "73/5 CuAl(s) + Cu(P(CH3)3)(acac)(g) → 26/15 Cu9Al4(s) + 2/3 Al2O3(s) + 4/3 Al4C3(s) + AlP(s) + 4 CH4(g)", "electronic energy, and free energy at 200, 300 and 400 °C with each gas at 1 bar, in eV": {"rev-vdW-DF2": [-10.43, -11.94, -12.18, -12.42], "r²SCAN+rVV10": [-11.51, -13.02, -13.25, -13.5], "optB88-vdW": [-11.42, -12.92, -13.16, -13.41], "RPBE": [-7.88, -9.38, -9.62, -9.86]}, "agreement": "The functionals agree on the sign at 300 °C, where they differ by up to 3.63 eV, or 30% of its mean size."}, "Al(CH3)2Cl": {"reaction": "Al(CH3)2Cl(g) → 1/6 Al4C3(s) + 1/3 AlCl3(s) + 3/2 CH4(g)", "electronic energy, and free energy at 200, 300 and 400 °C with each gas at 1 bar, in eV": {"rev-vdW-DF2": [-1.28, -1.12, -1.09, -1.06], "r²SCAN+rVV10": [-1.42, -1.27, -1.24, -1.2], "optB88-vdW": [-1.3, -1.15, -1.12, -1.08], "RPBE": [-0.7, -0.54, -0.51, -0.48]}, "agreement": "The functionals agree on the sign at 300 °C, where they differ by up to 0.73 eV, or 74% of its mean size."}, "H2": "none"}, "decomposition_in_the_gas": {"method": "Single points in Gaussian bases in our DFT code, on PBE0-D3(BJ) structures, for the single steps that a search with the learned potential OrbMol-v2 found likeliest. Saddles have transition-state theory's rates, and bonds that break without one a ceiling, from rejoining at every collision. The rates are for 10 Pa of the vapour in 100 Pa of N2, and are forward ones alone, so less is lost where the products rejoin. Surfaces, chains and routes of several steps aren't counted, and can be far faster. Against 5 measured rates of silanes' and aluminium alkyls' eliminations at high pressure, the rates were off by a mean factor of 18.1 in ωB97M-V, 19.8 in PBE0-D3(BJ) and 86.0 in r²SCAN-D4. As free-energy barriers, in ωB97M-V, 8 differences between them of over 0.2 eV (0.68 on average) were 29% off, and 100% had the right sign. So ωB97M-V missed our pass mark (tenfold, with differences under 50% off and 85% right in sign). No transition metal's rate was checked, nor the slowing at low pressure. These rates aren't in the simulation.", "Cu(P(CH3)3)(acac)": {"fastest_at_400_°C": "Cu(P(CH3)3)(acac) → Cu(acac) + P(CH3)3", "log10 of a ceiling on the calculated channels' forward rate per second at 200, 300 and 400 °C": {"ωB97M-V": [-0.7, 2.6, 4.8], "PBE0-D3(BJ)": [-2.0, 1.4, 3.9], "r²SCAN-D4": [-4.5, -0.6, 2.1], "ωB97M(2)": [-3.0, 0.6, 3.1], "CCSD(T)": [-1.6, 1.8, 4.1]}}, "Al(CH3)2Cl": {"fastest_at_400_°C": "Al(CH3)2Cl → Al(CH3)Cl + CH3", "doubts": ["Some of these results are doubtful; see the notes after them."], "log10 of a ceiling on the calculated channels' forward rate per second at 200, 300 and 400 °C": {"ωB97M-V": [-21.8, -14.8, -9.9], "PBE0-D3(BJ)": [-19.4, -12.7, -8.2], "r²SCAN-D4": [-18.0, -11.5, -7.2], "ωB97M(2)": [-21.3, -14.4, -9.6], "CCSD(T)": [-20.6, -13.8, -9.1]}, "notes_on_the_results": {"doubts": ["The splitting of Al2(CH3)4Cl2 isn't counted as decomposition. In ωB97M-V, 0.942% of the formula units in 10 Pa are single Al(CH3)2Cl at 100 °C, and 100% at 400 °C. The total lacks their reactions with each other, and the oligomers' own channels."]}}, "H2": {"fastest_at_400_°C": "H2 → 2 H", "log10 of a ceiling on the calculated channels' forward rate per second at 200, 300 and 400 °C": {"ωB97M-V": [-39.8, -31.6, -25.8], "PBE0-D3(BJ)": [-38.0, -30.1, -24.5], "r²SCAN-D4": [-39.4, -31.3, -25.6], "ωB97M(2)": [-39.8, -31.6, -25.8], "CCSD(T)": [-40.2, -31.9, -26.1]}}}}, "simulated_growth": {"about": "Simulated every 25 °C. Growth is the metal's atoms a nm² in the last cycle, and counts from 0.15. It's unlimited, as in chemical vapour deposition, if it's over 30 or if a dose of the precursor by itself still deposits over a quarter as much after 200 to 1,900 s of it, on the shared steps, which lack any traps or routes that this cycle's add. That deposit may then still be changing, by tenfold or more. What one reactant deposits otherwise is named at about that share, and etching is a net loss of the metal. Such rates assume an endless supply of gas. Self-limited growth needn't be saturated, since the cycle may clear the residues that stop a reactant by itself. A window is where growth is self-limited, the metal's share of the deposit is within 9 at.% of the film's, the precursor doesn't go on depositing with its residues, and no foreign solid is named. One is named only if it's favoured at the end of every dose (in unlimited growth, of the precursor's), among the elements and the incomplete set of compounds, nearly all binary, that were calculated. The face also has to hold over one atom a nm² of each of its foreign elements, even if only in whole ligands, so a solid may be favoured within a window too. Of several, the one that gains most for each of its atoms is named, though another may be more stable. All four functionals put every checked deposition from a halide, a carbonyl or RuO4 too far uphill, by about half of its enthalpy's mean size, so a lack of growth, or etching, may be false even where they agree.", "doubt": "Any metal from the precursor by itself grows at this compound face's rates, though it would soon cover the face, so such growth may be false. The precursor's carbon has no sink in the model's main runs, so any that stays shuts the face, and limits the growth by assumption. A lack of deposition by the precursor alone, or a window's upper end, is therefore no sign that it's stable. In the other limit, if its carbon can also become graphite with no barrier, which may be too easy, the precursor alone still stops up to 650 °C in rev-vdW-DF2. Other residues, or fragments that don't reach bare C, can still shut the face, so that is no sign of stability either. Near or below the simulated amounts of O*, DFT's layers rebuild the face or react, so their saturation is unsure, and a real face may go on reacting.", "rev-vdW-DF2": {"outcomes": {"50 to 200 °C": "no growth of CuAl, with solid Al2O3 favoured", "225 °C": "no growth of CuAl, with solid C favoured", "250 to 375 °C": "no growth of CuAl, with solid Al2O3 favoured", "400 to 525 °C": "self-limited growth, off the film's composition, with solid Al2O3 favoured", "550 to 650 °C": "self-limited growth, off the film's composition"}, "°C": [100, 150, 200, 250, 300, 350, 400], "Cu in a cycle": [0, 0, 0, 0.0073, 0.016, 0.021, 0.17], "Al in a cycle": [0, 0, 0, 0.0086, 0.014, 0.012, 0.08], "Cu from the precursor alone, with no sink for its carbon": [0, 0, 0, 0, 0, 0, 0.0051], "Cu from the precursor alone, if its residues can form solids, and its carbon graphite, with no barrier": [0, 0, 0, 0, 0, 0, 0.0064], "still_changing_in_the_last_cycle": "250 to 300 °C", "earlier_cycles_that_did_grow_where_the_last_doesn't,_if_ten_or_more": {"250 °C": 30, "275 °C": 17, "300 °C": 18, "325 °C": 21, "350 °C": 20, "375 °C": 19}, "C left in broken ligands by its first dose": [11, 11, 10, 9.6, 4.0, 3.9, 3.6], "at_375_°C_where_the_cycles_give_no_growth": {"left_on_each_nm2": {"O*": 11, "Cl*": 1.1, "Al*": 0.41, "Cu*": 0.37}, "most_limiting_step": "Cu(P(CH3)3)(acac)* → Cu(P(CH3)3)* + acac*, in the dose and purge of Cu(P(CH3)3)(acac). Its barrier on the bare face is 0.29 eV. Made ten times faster both ways, it raises the growth a few cycles later from 0.076 to 0.16, the most of 15 tried that pile up no residue. Over the last 20 of 200 more cycles the mean growth is 0.15 with that haste, and 0.076 without."}}, "r²SCAN+rVV10": {"outcomes": {"50 to 175 °C": "no growth of CuAl, with solid Al2O3 favoured", "200 to 275 °C": "self-limited growth, off the film's composition, with solid Al2O3 favoured", "300 °C": "growth, off the film's composition, with solid Al2O3 favoured; the co-reactant by itself, from the clean face, goes on depositing its own metal", "325 to 450 °C": "the cycles deposit an excess of the co-reactant's metal, with solid Al2O3 favoured; the co-reactant by itself, from the clean face, goes on depositing its own metal", "475 to 625 °C": "the cycles deposit an excess of the co-reactant's metal, off the film's composition, with solid Al2O3 favoured; the co-reactant by itself, from the clean face, goes on depositing its own metal", "650 °C": "the cycles deposit an excess of the co-reactant's metal, off the film's composition; a dose converts or removes nearly all of the main solid within reach, so the amounts may depend on that assumed depth; the co-reactant by itself, from the clean face, goes on depositing its own metal"}, "°C": [100, 150, 200, 250, 300, 350, 400], "Cu in a cycle": [0.0055, 0.015, 0.41, 1.1, 0.62, 0, 0], "Al in a cycle": [0, 0.0066, 0.18, 0.6, 1.1, 14, 94], "Cu from the precursor alone, with no sink for its carbon": [0, 0, 0, 0, 0.0054, 0, 0], "Cu from the precursor alone, if its residues can form solids, and its carbon graphite, with no barrier": [0, 0, 0, 0, 0.0055, 0, 0], "atoms from Al(CH3)2Cl alone, in one dose after a long exposure of the clean face": [0, 0, 0, 0, 0.25, 3.3, 60], "still_changing_in_the_last_cycle": "50, 225 and 275 to 325 °C", "C left in broken ligands by its first dose": [3.7, 14, 13, 12, 11, 5.0, 3.4], "at_175_°C_where_the_cycles_give_no_growth": {"left_on_each_nm2": {"CH3C(O)CHC(CH2)O*": 1.9, "Al(CH3)Cl2*": 1.8, "O*": 1.8, "Cl*": 1.3}, "most_limiting_step": "AlCl2* + acac* → Al(acac)Cl2*, in the dose and purge of Cu(P(CH3)3)(acac). Its barrier on the bare face is 0.79 eV. Made ten times faster both ways, it raises the growth a few cycles later from 0.12 to 0.21, the most of 16 tried that pile up no residue. Over the last 20 of 200 more cycles the mean growth is 0.21 with that haste, and 0.11 without."}}, "optB88-vdW": {"outcomes": {"50 to 450 °C": "no growth of CuAl, with solid Al2O3 favoured", "475 to 550 °C": "self-limited growth, off the film's composition, with solid Al2O3 favoured", "575 to 650 °C": "self-limited growth, off the film's composition; a dose converts or removes nearly all of the main solid within reach, so the amounts may depend on that assumed depth"}, "°C": [100, 150, 200, 250, 300, 350, 400], "Cu in a cycle": [0, 0, 0.0053, 0, 0.0059, 0, 0], "Al in a cycle": [0, 0, 0, 0.0092, 0, 0, 0], "Cu from the precursor alone, with no sink for its carbon": [0, 0, 0, 0, 0, 0, 0], "Cu from the precursor alone, if its residues can form solids, and its carbon graphite, with no barrier": [0, 0, 0, 0, 0, 0, 0], "still_changing_in_the_last_cycle": "150 and 250 °C", "earlier_cycles_that_did_grow_where_the_last_doesn't,_if_ten_or_more": {"250 °C": 35, "275 °C": 18, "300 °C": 15, "325 °C": 16, "350 °C": 14, "375 °C": 12, "400 °C": 11}, "C left in broken ligands by its first dose": [11, 9.8, 9.7, 8.4, 4.6, 3.7, 3.6], "at_400_°C_where_the_cycles_give_no_growth": {"left_on_each_nm2": {"O*": 11, "Cu*": 2.2, "Cl*": 1.1, "Al*": 0.053}, "most_limiting_step": "CH3* → CH2* + H*, in the dose and purge of Al(CH3)2Cl. Its barrier on the bare face is 1.79 eV. Made ten times faster both ways, it raises the growth a few cycles later from 0.0013 to 0.16, the most of 39 tried that pile up no residue. Over the last 20 of 200 more cycles the mean growth is 0.17 with that haste, and 0.0013 without."}}, "RPBE": {"outcomes": {"50 °C": "no growth of CuAl, with solid Al2O3 favoured", "75 to 175 °C": "no growth of CuAl, with solid C favoured", "200 to 275 °C": "no growth of CuAl, with solid Al2O3 favoured", "300 to 425 °C": "the cycles deposit an excess of the co-reactant's metal, with solid Al2O3 favoured", "450 to 525 °C": "the cycles deposit an excess of the co-reactant's metal, with solid Al2O3 favoured; the co-reactant by itself, from the clean face, goes on depositing its own metal", "550 to 575 °C": "growth, with solid Al2O3 favoured; the co-reactant by itself, from the clean face, goes on depositing its own metal", "600 °C": "self-limited growth", "625 to 650 °C": "self-limited growth, off the film's composition"}, "°C": [100, 150, 200, 250, 300, 350, 400], "Cu in a cycle": [0, 0, 0, 0.032, 0, 0, 0], "Al in a cycle": [0, 0, 0.0082, 0.075, 1.1, 14, 94], "Cu from the precursor alone, with no sink for its carbon": [0, 0, 0, 0, 0, 0, 0], "Cu from the precursor alone, if its residues can form solids, and its carbon graphite, with no barrier": [0, 0, 0, 0, 0, 0, 0], "still_changing_in_the_last_cycle": "50 and 250 °C", "C left in broken ligands by its first dose": [5.4, 9.0, 8.8, 8.0, 7.1, 1.2, 1.9], "at_275_°C_where_the_cycles_give_no_growth": {"left_on_each_nm2": {"O*": 8.2, "Al*": 6.2}, "most_limiting_step": "Cu(P(CH3)3)(acac)* → Cu(P(CH3)3)* + acac*, in the dose and purge of Cu(P(CH3)3)(acac). Its barrier on the bare face is 0.07 eV. Made ten times faster both ways, it raises the growth a few cycles later from 0.00059 to 0.0029, the most of 13 tried that pile up no residue. Over the last 20 of 200 more cycles the mean growth is 0.00053 with that haste, and 0.00023 without."}}, "rev-vdW-DF2, if every adsorbate crowds every other": {"50 to 650 °C": "no growth of CuAl, with solid Al2O3 favoured"}, "rev-vdW-DF2, if a metal atom can join or leave the film with one halogen, as at a kink": {"50 to 200 °C": "no growth of CuAl, with solid Al2O3 favoured", "225 °C": "no growth of CuAl, with solid C favoured", "250 to 375 °C": "no growth of CuAl, with solid Al2O3 favoured", "400 to 525 °C": "self-limited growth, off the film's composition, with solid Al2O3 favoured", "550 to 650 °C": "self-limited growth, off the film's composition"}}, "one_simulated_cycle": {"about": "Cycle 100 of rev-vdW-DF2's simulation at 400 °C, on each nm². Only the largest amounts are given.", "doses": [{"dose": "Cu(P(CH3)3)(acac)", "gases_given_off_less_taken_up": {"Cu(P(CH3)3)(acac)(g)": -0.17, "P(CH3)3(g)": 0.17, "Al(acac)Cl2(g)": 0.051, "AlCl(g)": 0.035}, "left_after_its_purge": {"O*": 11, "Cu*": 0.81, "Cl*": 0.53, "Al(acac)Cl*": 0.12, "Al*": 0.11}, "change_in_solids": {"CuAl(s)": -0.081}}, {"dose": "Al(CH3)2Cl", "gases_given_off_less_taken_up": {"Al(CH3)2Cl(g)": -180000, "Al(CH3)3(g)": 90000, "Al(CH3)Cl2(g)": 90000, "[Al(CH3)2Cl]2(g)": -52, "CH3(g)": 42, "AlCl(g)": 21, "AlCl3(g)": 8.9}, "left_after_its_purge": {"O*": 11, "Cl*": 1.1, "Cu*": 0.48, "Al*": 0.36}, "change_in_solids": {"CuAl(s)": 0.26, "CuAl2(s)": 0.024}}, {"dose": "H2", "gases_given_off_less_taken_up": {"AlCl(g)": 0.34, "HCl(g)": 0.014, "H2(g)": -0.011}, "left_after_its_purge": {"O*": 11, "Cl*": 0.79, "Cu*": 0.6, "Al*": 0.22}, "change_in_solids": {"CuAl(s)": -0.18}}]}, "simulated_window_up_to_400_°C": {"rev-vdW-DF2": "none", "r²SCAN+rVV10": "none", "optB88-vdW": "none", "RPBE": "none", "agreement": "No functional has one.", "rev-vdW-DF2, if every adsorbate crowds every other": "none", "rev-vdW-DF2, if a metal atom can join or leave the film with one halogen, as at a kink": "none", "self-limited growth, without the window's other conditions": {"rev-vdW-DF2": "400 °C", "r²SCAN+rVV10": "200 to 275 °C", "optB88-vdW": "none", "RPBE": "none"}}}